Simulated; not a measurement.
{"formula": "SrY2F8", "space_group": "C2/m", "property": "relaxed structure and formation energy", "method": {"name": "r²SCAN", "program": "dft", "known_error": "On oxides and halides in our tests, it missed measured formation enthalpies by 0.07 eV per atom and volumes by 1% on average. Its competing phases and elements may have used any of our builds. Put on one zero, their energies agreed within 0.13 meV per atom in nine of ten, but about one magnetic run in fifty ended in another state."}, "notes": ["The hull is built from a list of measured and predicted phases of these elements, in the same method. Most of those were relaxed by a learned potential and then loosely by DFT, which in a few left the potential's cell as it was.", "In our tests the cohesive energies of 22 transition metals missed by 0.4 eV per atom on average, and a compound carries its elements' errors in proportion.", "A label such as F1 counts that element's sites, in the structure's order.", "The formation energy is relative to fcc Sr (ferromagnetic in r²SCAN, unlike the real metal; the moments lower that metal by about 8 meV per Sr atom), hcp Y (ferromagnetic in r²SCAN, unlike the real metal; the moments lower that metal by about 40 meV per Y atom) and F₂ molecules.", "Our list of phases has no other structure of this formula, so none was compared.", "The gap of a halide in r²SCAN is typically 25 to 35% too narrow, by our tests."], "caution": "Some of these results are doubtful; see the notes after them.", "structure": {"cell": {"a": 6.891, "b": 10.237, "c": 4.203, "beta": 101.83}, "sites": [["Sr", "2a", 0, 0, 0], ["Y", "4h", 0, 0.3219, 0.5], ["F", "4g", 0, 0.2472, 0], ["F", "4i", 0.3794, 0, 0.2063], ["F", "8j", 0.1887, 0.1354, 0.5723]], "relaxed_in": "r²SCAN", "before_relaxation": {"source": "a calculated one, made by putting other elements into a structure from the Materials Project or the Crystallography Open Database and relaxing it with the learned potential PET-OMat", "space_group": "C2/m", "cell": {"a": 6.97, "b": 10.325, "c": 4.266, "beta": 101.12}, "sites": [["Sr", "2a", 0, 0, 0], ["Y", "4h", 0, 0.3219, 0.5], ["F", "4g", 0, 0.2488, 0], ["F", "4i", 0.3809, 0, 0.2122], ["F", "8j", 0.1883, 0.1367, 0.5723]]}}, "values": {"formation_energy_eV_per_atom": -4.41, "energy_above_hull_meV_per_atom": 22, "cohesive_energy_eV_per_atom": 5.96, "band_gap_eV": 7.9, "gap_is_direct": false, "least_direct_gap_eV": 7.97, "density_g_per_cm3": 4.78, "volume_Å3_per_atom": 13.19, "magnetic_order": "none", "dimensions_of_bonding": 3, "is_polar": false, "nearest_neighbours_Å": {"Y–F": 2.24, "Sr–F": 2.53}, "neighbours": {"Sr": "12 F at 2.53 to 2.85 Å [SrF₁₂ cuboctahedron]", "Y": "8 F at 2.24 to 2.30 Å [YF₈ square antiprism]", "F1": "2 Y at 2.24 Å (140° apart) and 1 Sr at 2.53 Å", "F2": "2 Y at 2.26 Å (107° apart) and 1 Sr at 2.58 Å", "F3": "2 Y at 2.27 and 2.30 Å (110° apart) and 2 Sr at 2.79 and 2.85 Å"}, "shortest_distances_of_other_pairs_Å": {"Y–Y": 3.65, "Sr–Y": 3.91}, "lowest_mixture_of_other_formulas": [{"formula": "Sr4Y3F17", "space_group": "P1", "share_of_atoms": 0.545, "formation_energy_eV_per_atom": -4.388, "structure_is_by_analogy": true}, {"formula": "YF3", "space_group": "Pnma", "share_of_atoms": 0.455, "formation_energy_eV_per_atom": -4.486, "structure_is_from": "the Materials Project"}], "energy_above_that_mixture_meV_per_atom": 22}, "notes_on_the_results": {"notes": ["A learned potential took the relaxation's first steps, and DFT finished it. Its relaxation looked for no distortion of lower symmetry, except any that an order of spins or orbitals brings. A separate calculation of its harmonic phonons, in the same method, gave an imaginary mode. That may mean that the crystal would distort at 0 K. These values are for the structure as given.", "Through its 12 F, Sr shares faces with 2 Sr and 4 Y, edges with 4 Y, and corners with 4 Y. Through its 8 F, Y shares faces with 2 Sr, edges with 2 Sr and 3 Y, and corners with 2 Sr and 2 Y.", "The relaxed crystal is itself among the listed phases, one built by analogy with a form of BaY₂F₈.", "No moments survive from a start with parallel spins.", "The band gap is indirect, from the zone-boundary point k = (0, 1, 0.5) to Γ. The least direct gap lies at Γ. Here k is in the reciprocal axes of the conventional cell."]}, "run_times": {"relaxation_and_ground_state": ["The learned potential PET-MAD, first guess at the structure, which DFT may not use (11 atoms): 13 s on 4 vCPUs (Intel Xeon).", "r²SCAN single point, 2 runs (11 atoms): 5 s (80 k-points, spin-polarised) and 12 s (288 k-points) on 4 vCPUs.", "r²SCAN relaxation (11 atoms, 80 k-points, 5 steps): 7 s on 4 vCPUs (AMD EPYC 9R45).", "r²SCAN single point with band energies, 3 runs (11 atoms, 80 k-points): from 4 s (bands at 19 k-points) to 22 s (bands at 129 k-points) on 4 vCPUs (Intel Xeon 6975P-C), summing to 34 s.", "Together these used 4.7 vCPU-minutes."]}}